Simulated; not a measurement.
{"formula": "La5V3O7S6", "space_group": "Pmmn", "property": "orbital make-up of the electronic states", "method": {"name": "r²SCAN, with Löwdin's projections of the states", "program": "our DFT code", "known_error": "In our tests on 61 crystals, our DFT code and VASP agreed within 0.05 eV on a centre and 1 point on a share nine times in ten, but another choice of orbitals often changes a share by 10 to 60% of itself, and typically moves a centre by 0.1 eV, or by 0.3 for an early metal's d and 0.7 for a metal's p."}, "notes": ["Our DFT code projects the states on free atoms' orbitals, made orthogonal by Löwdin's method, and our own script averages over energy, so counts and shares are approximate.", "A shell's centre is the mean energy of the middle 80% of its filled states, over all its element's atoms, and its marks are the means around their 10% and 90% points. Its count includes its share of the bonds, so a formally empty shell has one too.", "What a shell has below the lowest energy that is counted, as in the 2s bands of N, O and F, is left out, so its count can be short.", "Energies are from the Fermi level, and states are counted down to −12 eV. A shell may have gaps between its marks, so its centre is a mean and needn't be a level. Weight in a distant band can pull a mark far out, and the centre too.", "Densities of states are of both spins, and are converged to about 5%, except beside narrow peaks and in dips. Those at the Fermi level are averaged over about 0.1 eV, so beside a steep edge they take in its tail.", "The rest of the states lies in shells that aren't named, such as most elements' outer s, or in no orbital, as between the atoms. Most metals' empty p shells aren't projected on, so their neighbours' counts and shares take in part of that weight.", "The d shell of La is wide enough to take in part of the neighbours' states, so its weight in the filled states and at the Fermi level can be too high.", "The f shell of La is empty in the free atom, so its count is mixed in from other states, and its weight in the filled states and at the Fermi level depends much on the projection.", "The remaining notes are on the crystal's structure and ground state.", "Without a U, r²SCAN can turn an insulating oxide or halide with moments into a metal.", "r²SCAN can give a metal moments that are too large, or that the real one lacks, and can choose the wrong order."], "caution": "The crystal's structure or ground state is in some doubt; see the notes after the results.", "values": {"filled_shells": {"La 5d": {"electrons_per_atom": 1.2, "centre_eV": -4.33, "lower_mark_eV": -5.7, "upper_mark_eV": -2.4}, "La 4f": {"electrons_per_atom": 0.2, "centre_eV": -3.38, "lower_mark_eV": -5.1, "upper_mark_eV": -1.9}, "V 3d": {"electrons_per_atom": 3.2, "centre_eV": -3.34, "lower_mark_eV": -5.6, "upper_mark_eV": -0.7}, "O 2p": {"electrons_per_atom": 4.7, "centre_eV": -4.38, "lower_mark_eV": -5.8, "upper_mark_eV": -2.6}, "S 3p": {"electrons_per_atom": 4.7, "centre_eV": -3.25, "lower_mark_eV": -5.1, "upper_mark_eV": -1.8}}, "states_at_the_fermi_level_per_eV_per_atom": 0.31, "mean_states_per_eV_per_atom_in_ranges_from_the_fermi_level": {"−1.5 to 0 eV": 0.14, "−0.3 to 0 eV": 0.16, "0 to 0.3 eV": 0.19, "0 to 1.5 eV": 0.35}, "shares_at_the_fermi_level_percent": {"V 3d": 74, "O 2p": 15, "S 3p": 4, "La 5d": 3, "La 4f": 2, "the rest": 2}, "states_at_the_fermi_level_per_eV_per_atom_of_its_element": {"La 5d": 0.042, "La 4f": 0.026, "V 3d": 1.6, "O 2p": 0.14, "S 3p": 0.043}}, "structure": {"origin_choice": 2, "cell": {"a": 3.808, "b": 17.972, "c": 10.257}, "sites": [["La", "2a", 0.25, 0.25, 0.2316], ["La", "4e", 0.25, 0.0866, 0.5865], ["La", "4e", 0.25, 0.6344, 0.0287], ["V", "2b", 0.25, 0.75, 0.3127], ["V", "4e", 0.25, 0.0565, 0.2488], ["O", "2b", 0.25, 0.75, 0.902], ["O", "4e", 0.25, 0.1269, 0.1114], ["O", "4e", 0.25, 0.5028, 0.3957], ["O", "4e", 0.25, 0.6506, 0.2892], ["S", "2a", 0.25, 0.25, 0.5403], ["S", "2a", 0.25, 0.25, 0.8581], ["S", "4e", 0.25, 0.013, 0.8505], ["S", "4e", 0.25, 0.6299, 0.6464]], "relaxed_in": "r²SCAN", "starting_structure": "a calculated one from the Open Quantum Materials Database"}, "ground_state": {"method": "r²SCAN", "program": "our DFT code", "energy_above_hull_meV_per_atom": 0, "magnetic_order": "ferromagnetic", "kind_of_order_is_decided_in_this_method": false}, "notes_on_the_results": {"notes": ["Within 1.5 eV of the Fermi level the density of states, per eV and atom and averaged over about 0.1 eV, is highest (0.91) at +1.45 eV. Unaveraged, it is under 0.002, as in a gap or a very light band, from about −0.93 to −0.18 eV.", "The remaining notes are on the crystal's structure and ground state.", "The magnetic order is undecided, since the lowest states are too close to rank with confidence.", "The ground state's Fermi level lies about 0.2 eV above a gap of about 0.8 eV, with 2 electrons between them for every 42 atoms."]}, "run_times": {"this_property": ["Our DFT code, r²SCAN single point with density of states (42 atoms, 144 k-points, 476-point k-mesh for the density of states, spin-polarised): 12 min on 16 vCPUs (Intel Xeon)."]}}